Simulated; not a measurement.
{"formula": "EuPdGa3", "space_group": "Cmcm", "property": "magnetic ordering temperature, exchange couplings and magnons", "method": {"name": "r²SCAN+U (U = 5.4 eV on Eu) linear response, with a classical Monte Carlo", "program": "The DFT code and UppASD 6.0.2"}, "notes": ["The spins are turned slightly, with all the electrons free to relax, and the energy is mapped on E = −Σ J e·e over pairs of unit vectors, so a positive J favours parallel spins.", "The Curie–Weiss temperature is much rougher than an ordering temperature, and can have the wrong sign where couplings compete.", "A coupling's neighbours are the number of such pairs that an atom of its first site has, on average.", "The remaining notes are on the crystal's structure and ground state.", "r²SCAN puts Eu's filled 4f levels too high, which narrows the gap of a compound of divalent Eu or closes it, and its volume can be 5% too small.", "r²SCAN can choose the wrong magnetic order in a metal."], "caution": "Some of these results are doubtful; see the notes after them.", "structure": {"cell": {"a": 6.381, "b": 10.347, "c": 5.882}, "sites": [["Eu", "4c", 0, 0.2331, 0.25], ["Pd", "4c", 0, 0.9026, 0.25], ["Ga", "4c", 0, 0.663, 0.25], ["Ga", "8e", 0.2833, 0, 0]], "relaxed_in": "r²SCAN", "starting_structure": "a calculated one from the Materials Project"}, "values": {"neel_temperature_K": 31, "mean_field_temperature_K": 36, "curie_weiss_temperature_K": -41, "model_keeps_the_order": true, "magnon_bandwidth_meV": 3.1, "fastest_magnon_speed_km_per_s": 1.9, "slowest_magnon_speed_km_per_s": 1.6, "mean_spins_with_what_they_induce_μB": {"Eu": 7.07}, "chief_couplings": [{"pair": "Eu–Eu", "distance_Å": 4.35, "neighbours": 4, "spins": "opposed", "J_meV": -1.15}, {"pair": "Eu–Eu", "distance_Å": 5.65, "neighbours": 2, "spins": "opposed", "J_meV": -0.56}, {"pair": "Eu–Eu", "distance_Å": 5.88, "neighbours": 2, "spins": "parallel", "J_meV": -0.28}, {"pair": "Eu–Eu", "distance_Å": 6.26, "neighbours": 2, "spins": "opposed", "J_meV": -0.43}, {"pair": "Eu–Eu", "distance_Å": 8.52, "neighbours": 4, "spins": "opposed", "J_meV": -0.19}, {"pair": "Eu–Eu", "distance_Å": 8.94, "neighbours": 4, "spins": "opposed", "J_meV": -0.16}, {"pair": "Eu–Eu", "distance_Å": 10.41, "neighbours": 2, "spins": "opposed", "J_meV": -0.39}]}, "measured": ["The measured magnetic order is antiferromagnetic, by magnetic susceptibility, at low temperature (Seidel et al., Zeitschrift für Naturforschung B, 2014).", "The measured Néel temperature is 23 K, by magnetic susceptibility (Seidel et al., Zeitschrift für Naturforschung B, 2014).", "A real order can be non-collinear, or repeat over a longer distance than any of the few arrangements that are calculated."], "ground_state": {"method": "r²SCAN", "program": "dft", "energy_above_hull_meV_per_atom": 0, "magnetic_order": "antiferromagnetic"}, "notes_on_the_results": {"notes": ["Europium's couplings are weak, so they can be sensitive to the PAW data, to the U, and to the orbitals on which that acts, which here are orthogonalised pseudo-atomic ones.", "In this calculation it is a metal.", "All of one atom's couplings add up to: Eu +9.25 meV. In such a sum each counts as positive where it favours this order. The model fades them out between 12 and 24 Å, and each sum is of the faded ones, though the chief couplings are given whole. In the model, parallel spins lie 9.9 meV per spin above this order, with the structure held.", "In the model this order is stable against every small turn, so no spiral, canting or other order lies lower.", "The magnons are from linear spin-wave theory without anisotropy. The higher magnons would be broadened by the electrons' spin flips.", "The response is on a k-mesh of 512 points, with a smearing of 0.1 eV.", "A metal's distant couplings converge slowly. In our test on 142 metals of up to 16 atoms, by the force theorem, a k-mesh 1.5 times as fine, with the couplings faded out by 36 Å, changed the mean-field temperature by a median 1%. It changed those stiffnesses and magnon speeds that we would give as values by a median 3%, and one in ten by over 14%, and it reversed the order's stability against small turns in 9 of the metals.", "The remaining notes are on the crystal's structure and ground state.", "Learned potentials relaxed some other structures of this formula and put them higher, and DFT didn't calculate them, so one may still be lower."]}, "run_times": {"this_property": ["r²SCAN+U single point (10 atoms, 72 k-points, spin-polarised, light settings): 18 s on 4 vCPUs (AMD EPYC).", "r²SCAN+U single point with exchange couplings (10 atoms, 512 k-points, spin-polarised): 8.6 min on 16 vCPUs (Intel Xeon).", "UppASD, classical Heisenberg Monte Carlo temperature scan with the model's ground state and spin waves (2 spins and 578 couplings per cell, supercells of some thousands of spins): 5.1 min on 2 vCPUs (Intel Xeon).", "Together these used 2.5 vCPU-hours."]}}